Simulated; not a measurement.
{"formula": "LaFeNi", "space_group": "Imma", "property": "electric field gradients and quadrupole couplings", "method": {"name": "r²SCAN", "program": "our DFT code", "known_error": "In our tests on 74 crystals, none a known magnet or with a U, 83 quadrupole couplings lay typically 10% from the measured ones, but small ones can be far off, and in four salts with nearly degenerate d orbitals Fe's Mössbauer splittings were mostly 1.6 to 3 times too large."}, "notes": ["The gradients are for atoms at rest. Vzz is the tensor's principal value of largest size. A coupling is the size of eQVzz/h, for the isotope's tabulated quadrupole moment Q (Stone, IAEA, INDC(NDS)-0833, 2021).", "The gradient at Ni is less sure than the known error says. In our repeats of gradients over 0.3 × 10²¹ V/m² that passed our other checks, our DFT code's and VASP's sizes differed by over a quarter at 17 of 48 sites of Ni and 12 of 44 of Ir, against 4% of all others.", "The remaining notes are on the crystal's structure and ground state.", "r²SCAN puts the magnetic metals Cr, Fe and Co too low in energy beside many of their compounds, so one that has been made can seem unstable, most of all where that element is among its competing phases.", "r²SCAN can give a metal moments that are too large, or that the real one lacks, and can choose the wrong order."], "caution": "Some of these results are doubtful; see the notes after them.", "values": {"sites": {"La": {"Vzz_1e21_V_per_m2": -6.08, "asymmetry": 0.53, "Vzz_axis": "at 68° to its shortest bond (to Ni)", "isotope": "139La", "quadrupole_coupling_size_MHz": 30.3, "highest_NQR_line_MHz": 6.31}, "Ni": {"Vzz_1e21_V_per_m2": -2.53, "asymmetry": 0.1, "isotope": "61Ni", "quadrupole_coupling_size_MHz": 9.89, "highest_NQR_line_MHz": 4.95}, "Fe": {"Vzz_1e21_V_per_m2": -6.54, "asymmetry": 0.43}}}, "structure": {"cell": {"a": 4.985, "b": 5.536, "c": 7.58}, "sites": [["La", "4e", 0, 0.25, 0.6186], ["Ni", "4a", 0, 0, 0], ["Fe", "4c", 0.25, 0.25, 0.25]], "relaxed_in": "r²SCAN", "starting_structure": "a guess, made by putting other elements into a known structure and scaling its cell"}, "ground_state": {"method": "r²SCAN", "program": "our DFT code", "energy_above_hull_meV_per_atom": 179, "magnetic_order": "antiferromagnetic"}, "notes_on_the_results": {"notes": ["At Ni and Fe, a coarser mesh of k-points may change the gradient by up to a quarter, or by 0.04 × 10²¹ V/m² where it is small.", "The gradients are those of the magnetic state, whose order, uneven filling of the orbitals or slight distortion can give a site a gradient or an asymmetry that the structure's symmetry forbids. Where it makes a site's atoms differ, the largest is given. Vzz runs from −2.53 to −2.42 at Ni. An NQR line leaves out the hyperfine field of that order, which would split it.", "The remaining notes are on the crystal's structure and ground state.", "In its magnetic order, a distortion strains the crystal by up to 0.7% and shifts atoms by up to 0.02 Å, which is averaged out in the structure that is given."]}, "run_times": {"this_property": ["Our DFT code, r²SCAN single point with electric field gradients, 2 runs (12 atoms, spin-polarised): 39 s (500 k-points) and 59 s (960 k-points) on 16 vCPUs (AMD EPYC)."]}}